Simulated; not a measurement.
{"formula": "ThZn3Ga", "space_group": "I4mm", "property": "orbital make-up of the electronic states", "method": {"name": "r²SCAN, with Löwdin's projections of the states", "program": "our DFT code", "known_error": "In our tests on 61 crystals, our DFT code and VASP agreed within 0.05 eV on a centre and 1 point on a share nine times in ten, but another choice of orbitals often changes a share by 10 to 60% of itself, and typically moves a centre by 0.1 eV, or by 0.3 for an early metal's d and 0.7 for a metal's p."}, "notes": ["Our DFT code projects the states on free atoms' orbitals, made orthogonal by Löwdin's method, and our own script averages over energy, so counts and shares are approximate.", "A shell's centre is the mean energy of the middle 80% of its filled states, over all its element's atoms, and its marks are the means around their 10% and 90% points. Its count includes its share of the bonds, so a formally empty shell has one too.", "In our tests against measurement (in arXiv:1505.05245 and arXiv:2007.11150), r²SCAN put the d states of Zn and Cd 1.6 to 3.2 eV too high.", "Energies are from the Fermi level, and states are counted down to −12 eV, or −17 for Th 6d, Zn 3d, Ga 4s and Ga 4p. A shell may have gaps between its marks, so its centre is a mean and needn't be a level. Weight in a distant band can pull a mark far out, and the centre too.", "Densities of states are of both spins, and are converged to about 5%, except beside narrow peaks and in dips. Those at the Fermi level are averaged over about 0.1 eV, so beside a steep edge they take in its tail.", "The rest of the states lies in shells that aren't named, such as most elements' outer s, or in no orbital, as between the atoms. Most metals' empty p shells aren't projected on, so their neighbours' counts and shares take in part of that weight.", "The d shell of Th is wide enough to take in part of the neighbours' states, so its weight in the filled states and at the Fermi level can be too high.", "The f shell of Th is empty in the free atom, so its count is mixed in from other states, and its weight in the filled states and at the Fermi level depends much on the projection.", "These states are calculated without spin–orbit coupling, which would split Th 5f and Th 6d."], "values": {"filled_shells": {"Th 6d": {"electrons_per_atom": 3.4, "centre_eV": -2.28, "lower_mark_eV": -6.8, "upper_mark_eV": -0.4}, "Th 5f": {"electrons_per_atom": 0.5, "centre_eV": -1.59, "lower_mark_eV": -5.2, "upper_mark_eV": -0.2}, "Zn 3d": {"electrons_per_atom": 9.9, "centre_eV": -7.51, "lower_mark_eV": -8.0, "upper_mark_eV": -7.0}, "Ga 4s": {"electrons_per_atom": 1.3, "centre_eV": -6.8, "lower_mark_eV": -9.0, "upper_mark_eV": -2.6}, "Ga 4p": {"electrons_per_atom": 3.0, "centre_eV": -2.72, "lower_mark_eV": -6.7, "upper_mark_eV": -0.9}}, "states_at_the_fermi_level_per_eV_per_atom": 0.3, "mean_states_per_eV_per_atom_in_ranges_from_the_fermi_level": {"−1.5 to 0 eV": 0.53, "−0.3 to 0 eV": 0.32, "0 to 0.3 eV": 0.25, "0 to 1.5 eV": 0.43}, "shares_at_the_fermi_level_percent": {"Th 6d": 48, "Th 5f": 13, "Ga 4p": 11, "Zn 3d": 2, "Ga 4s": 1, "the rest": 25}, "states_at_the_fermi_level_per_eV_per_atom_of_its_element": {"Th 6d": 0.73, "Th 5f": 0.21, "Zn 3d": 0.009, "Ga 4s": 0.021, "Ga 4p": 0.16}}, "structure": {"cell": {"a": 4.213, "c": 10.461}, "sites": [["Th", "2a", 0, 0, 0], ["Zn", "2a", 0, 0, 0.3797], ["Zn", "4b", 0, 0.5, 0.2512], ["Ga", "2a", 0, 0, 0.614]], "relaxed_in": "r²SCAN", "starting_structure": "a calculated one from the Alexandria database"}, "ground_state": {"method": "r²SCAN", "program": "our DFT code", "energy_above_hull_meV_per_atom": 0, "magnetic_order": "none"}, "notes_on_the_results": {"notes": ["Within 1.5 eV of the Fermi level the density of states, per eV and atom and averaged over about 0.1 eV, is highest (1.01) at the upper end of that range. Within 1.5 eV of the Fermi level it is lowest (0.21) at +0.70 eV."]}, "run_times": {"this_property": ["Our DFT code, r²SCAN single point with density of states (5 atoms, 9×9×9 k-mesh, 17×17×17 k-mesh for the density of states): 95 s on 4 vCPUs (Intel Xeon)."]}}